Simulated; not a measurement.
{"formula": "Gd2OS2", "space_group": "P2_1/c", "property": "magnetic ground state among collinear orders", "method": {"name": "r²SCAN", "program": "dft", "known_error": "On compounds whose moments are Gd's in our tests, it told rightly whether a magnet has a net moment or is an antiferromagnet in 74 of 88, and gave a net moment to 14 of the 68 antiferromagnets. Its competing phases and elements may have used one too. Put on one zero, their energies agreed within 0.13 meV per atom in nine of ten, but about one magnetic run in fifty ended in another state."}, "notes": ["The moments are spins alone, and a site's is that within a sphere whose radius is about 0.4 of its atom's shortest bond.", "A label such as Gd1 counts that element's sites, in the structure's order.", "The gap in r²SCAN is typically 20 to 30% too narrow, by our tests."], "caution": "Some of these results are doubtful; see the notes after them.", "values": {"magnetic_order": "antiferromagnetic", "kind_of_order_is_decided_in_this_method": false, "net_moment_μB_per_formula_unit": 0.0, "site_moments_μB": {"Gd1": [6.86, -6.86], "Gd2": [6.86, -6.86]}, "list_of_orders": [{"order": "the ground state's order (spins opposed in all of the Gd1–Gd1 pairs at 3.60 Å, all of the Gd1–Gd2 pairs at 3.68 Å, half of the Gd1–Gd1 pairs at 3.79 Å, none of the Gd2–Gd2 pairs at 3.93 Å, all at 5.49 Å, none of the Gd1–Gd2 pairs at 5.53 Å and all at 5.57 Å)", "energy_meV_per_magnetic_atom": -3.4}, {"order": "spins opposed in none of the Gd1–Gd1 pairs at 3.60 Å, all of the Gd1–Gd2 pairs at 3.68 Å, all of the Gd1–Gd1 pairs at 3.79 Å, all of the Gd2–Gd2 pairs at 3.93 Å, all at 5.49 Å, none of the Gd1–Gd2 pairs at 5.53 Å and all at 5.57 Å", "energy_meV_per_magnetic_atom": -3.3}, {"order": "spins opposed in all of the Gd1–Gd1 pairs at 3.60 Å, half of the Gd1–Gd2 pairs at 3.68 Å, half of the Gd1–Gd1 pairs at 3.79 Å, none of the Gd2–Gd2 pairs at 3.93 Å, all at 5.49 Å, half of the Gd1–Gd2 pairs at 5.53 Å and half at 5.57 Å", "energy_meV_per_magnetic_atom": -3.2}, {"order": "spins opposed in none of the Gd1–Gd1 pairs at 3.60 Å, none of the Gd1–Gd2 pairs at 3.68 Å, all of the Gd1–Gd1 pairs at 3.79 Å, none of the Gd2–Gd2 pairs at 3.93 Å, all at 5.49 Å, all of the Gd1–Gd2 pairs at 5.53 Å and all at 5.57 Å", "energy_meV_per_magnetic_atom": -3.1}, {"order": "parallel spins", "energy_meV_per_magnetic_atom": 0}]}, "structure": {"cell": {"a": 8.356, "b": 6.999, "c": 6.928, "beta": 99.21}, "sites": [["Gd", "4e", 0.0777, 0.1406, 0.3178], ["Gd", "4e", 0.3619, 0.5545, 0.2492], ["O", "4e", 0.117, 0.0871, 0.6492], ["S", "4e", 0.1784, 0.6384, 0.5704], ["S", "4e", 0.4227, 0.2237, 0.47]], "relaxed_in": "r²SCAN", "starting_structure": "a measured one from the Crystallography Open Database"}, "ground_state": {"method": "r²SCAN", "program": "dft", "energy_above_hull_meV_per_atom": 4}, "notes_on_the_results": {"notes": ["By their coarse meshes of k-points, the list's energies can be several meV off.", "The magnetic order is undecided, since the lowest states are too close to rank with confidence. One of them has a net moment of 3.5 μB per formula unit, and the values are for another. Spins are opposed in all of the Gd1–Gd1 pairs at 3.60 Å and in all of the Gd1–Gd2 pairs at 3.68 Å. The spins form alternating (1 0 −2) layers, 0.9 to 1.2 Å apart. The pairs that S bridges at over 140° are Gd–S–Gd at 5.49 Å (155°) and 5.57 Å (144°), all opposed; and Gd–S–Gd at 5.53 Å (145°), all parallel.", "This is the lowest state found from 52 collinear starts. The list's distances and energies, per Gd, are from rougher runs with fewer k-points, on the structure relaxed from parallel spins. With the full k-points, and relaxed only where that promised a gain, this state lies 3.4 meV per Gd below parallel spins. Relaxing this order promised next to no gain, so its structure is the one to which the parallel start relaxed. The list leaves out further states, from −3.1 up."]}}